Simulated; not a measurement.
{"formula": "NaCd2AlF8", "space_group": "Cmmm", "property": "effective masses", "method": {"name": "r²SCAN without spin–orbit coupling or phonons, as the bare bands' conductivity masses, averaged over each edge's carriers at 300 K", "program": "The DFT code and BoltzTraP2 26.3.1", "known_error": "We have no test on bands as narrow as its holes', whose masses depend strongly on the functional, and whose real carriers often hop as small polarons, while in our tests the electrons' masses of 12 semiconductors were 8% off HSE06's."}, "notes": ["A carrier's mass is the harmonic mean over directions.", "The distance to the next band is the least at one k-point, among the states within 0.1 eV of the edge.", "Values are capped at 50 mₑ. A heavier mass is only rough, and the interpolation's noise can make it far too light.", "Coordinates of k are in the reciprocal axes of the conventional cell.", "The remaining notes are on the crystal's structure and ground state.", "The gap of a halide in r²SCAN is typically 25 to 35% too narrow, by our tests."], "structure": {"cell": {"a": 6.881, "b": 6.906, "c": 6.745}, "sites": [["Na", "2a", 0, 0, 0], ["Cd", "4l", 0, 0.5, 0.2556], ["Al", "2d", 0, 0, 0.5], ["F", "4i", 0, 0.307, 0], ["F", "4j", 0, 0.2687, 0.5], ["F", "8o", 0.18, 0, 0.3057]], "relaxed_in": "r²SCAN", "starting_structure": "a calculated one from the Alexandria database"}, "values": {"electron_mass_mₑ": 0.56, "electron_masses_by_direction_mₑ": {"along c": 0.52, "along a": 0.55, "along b": 0.61}, "electron_density_of_states_mass_mₑ": 0.55, "effective_density_of_conduction_states_at_300_K_per_cm3": 1e+19, "conduction_bottom_at": "Γ", "distance_to_the_next_conduction_band_eV": 3.16, "hole_mass_mₑ": 5.2, "hole_masses_by_direction_mₑ": {"along c": 1.9, "along b": 26, "along a": "over 50"}, "hole_density_of_states_mass_mₑ": 13, "effective_density_of_valence_states_at_300_K_per_cm3": 1.2e+21, "valence_top_at": "near k = (0, 0.33, 0)", "distance_to_the_next_valence_band_eV": 0.12}, "ground_state": {"method": "r²SCAN", "program": "dft", "energy_above_hull_meV_per_atom": 42, "magnetic_order": "none"}, "notes_on_the_results": {"notes": ["Holes, whose edge lies at a point near k = (0, 0.33, 0): 1.89 mₑ along c, 26.5 along b and 83 along a, with a harmonic mean of 5.19. Their density-of-states mass, with all bands and valleys, is 12.8 mₑ. At the edge's own wavevector, the next band lies 0.37 eV lower. Among the states within 0.1 eV of the edge, that vertical distance falls to about 0.12 eV."]}, "run_times": {"this_property": ["r²SCAN single point with band energies, 2 runs (12 atoms, 72 k-points): 5 s (bands at 1 k-point) and 17 s (bands at 75 k-points) on 4 vCPUs.", "r²SCAN single point with band energies, 4 runs (12 atoms, 72 k-points): from 7 s (bands at 255 k-points) to 16 s (bands at 282 k-points) on 16 vCPUs, summing to 44 s.", "BoltzTraP2, band interpolation and Boltzmann transport (12 atoms, 5 bands, 580 irreducible k-points): 7 s on 4 vCPUs (AMD EPYC).", "Together these used 14 vCPU-minutes."]}}